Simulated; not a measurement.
{"formula": "LaPt", "space_group": "Cmcm", "property": "relaxed structure and ground state", "method": {"name": "r²SCAN0", "program": "dft", "in_general": "The crystal is relaxed with density functional theory in a plane-wave PAW code, using r²SCAN0, a hybrid of r²SCAN with a quarter of exact exchange, with spin. DFT starts from a learned potential's guess (PET-MAD or PET-OMat) where that lies near the starting structure, and from the starting structure too where the guess goes far. A few collinear magnetic orders are tried wherever a moment survives, and the relaxation keeps the starting symmetry unless such an order lowers it. All this is at 0 K, for perfectly ordered crystals, without zero-point energy, spin–orbit coupling, a Hubbard U or long-range dispersion forces. Here r²SCAN relaxes each crystal first and searches its magnetic orders. r²SCAN0 then relaxes it again on a coarser k-mesh, and its energy is corrected to the usual mesh by the change that r²SCAN shows between the two. In HSE06, where we tested it, that leaves an error of about 2 meV per atom in an insulator, and up to 20 in a metal. Where both functionals give a crystal no moments and a gap of over 0.15 eV, and r²SCAN shows that the coarser mesh displaces its structure, that is corrected in the same way."}, "notes": ["r²SCAN0 began from r²SCAN's result, and ran on a coarser k-mesh. Its energy is corrected to the usual mesh by the change that r²SCAN shows between the two, which in a metal leaves it uncertain by 5 to 20 meV per atom."], "caution": "Some of these results are doubtful; see the notes after them.", "values": {"volume_Å3_per_atom": 25.34, "density_g_per_cm3": 10.94, "band_gap_eV": 0.0, "magnetic_order": "none"}, "structure": {"cell": {"a": 3.98, "b": 11.113, "c": 4.583}, "sites": [["La", "4c", 0, 0.1345, 0.25], ["Pt", "4c", 0, 0.4098, 0.25]], "relaxed_in": "r²SCAN0", "starting_structure": "a calculated one from the Materials Project", "before_relaxation": {"space_group": "Cmcm", "cell": {"a": 3.985, "b": 11.166, "c": 4.546}, "sites": [["La", "4c", 0, 0.1356, 0.25], ["Pt", "4c", 0, 0.4088, 0.25]]}}, "notes_on_the_results": {"notes": ["Relaxed LaPt: space group Cmcm, 4 atoms in the primitive cell, 25.34 Å³ per atom, 10.94 g/cm³", "Neighbours: La has 7 Pt (1 at 3.06, 4 at 3.07 and 2 at 3.19 Å) and 8 La (2 at 3.77, 4 at 3.97 and 2 at 3.98 Å). Pt has 2 Pt at 3.05 Å and 7 La (1 at 3.06, 4 at 3.07 and 2 at 3.19 Å).", "Formation energy: −1.421 eV per atom, from double hcp La (space group P6_3/mmc) and fcc Pt (space group Fm-3m; taken without spin, since in our test a weakly magnetic state that lay 0.09 eV per atom lower on a coarse k-mesh couldn't be kept through a relaxation).", "Magnetism: no moments. No lower state with moments came from a search in r²SCAN, or from a start with high spins in r²SCAN0.", "r²SCAN had relaxed the crystal to 25.30 Å³ per atom.", "Band gap (r²SCAN0): none, so it is a metal."], "on_the_method": {"caveats": ["Formation energy: −1.421 eV per atom, from double hcp La (space group P6_3/mmc) and fcc Pt (space group Fm-3m; taken without spin, since in our test a weakly magnetic state that lay 0.09 eV per atom lower on a coarse k-mesh couldn't be kept through a relaxation)."]}}, "run_times": {"this_calculation": ["r²SCAN single point, 11 runs: from 4 s (4 atoms, 100 k-points, spin-polarised) to 19 s (8 atoms, 160 k-points, spin-polarised, light settings) on 4 vCPUs (AMD EPYC), summing to 1.8 min.", "r²SCAN single point, 2 runs (8 atoms, 192 k-points, spin-polarised, light settings): 6 s each on 16 vCPUs (AMD EPYC).", "r²SCAN relaxation (4 atoms, 420 k-points, 5 steps): 9 s on 4 vCPUs (AMD EPYC).", "r²SCAN relaxation (4 atoms, 2,112 k-points, 6 steps): 10 s on 16 vCPUs (AMD EPYC).", "r²SCAN0 single point, 3 runs (4 atoms, 300 k-points): from 3.7 min to 6.2 min (spin-polarised) on 16 vCPUs (AMD EPYC), summing to 16 min.", "r²SCAN0 relaxation (4 atoms, 300 k-points, 5 steps): 7.6 min on 16 vCPUs (Intel Xeon).", "Together these used 6.4 vCPU-hours."]}}